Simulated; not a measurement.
{"formula": "CaCuCmO3Cl", "space_group": "P4/nmm", "property": "electric field gradients and quadrupole couplings", "method": {"name": "r²SCAN+U (U = 3 eV on Cu)", "program": "dft", "known_error": "In our tests on 74 crystals, none a known magnet or with a U, 83 quadrupole couplings lay typically 10% from the measured ones, but small ones can be far off, and in four salts with nearly degenerate d orbitals Fe's Mössbauer splittings were mostly 1.6 to 3 times too large."}, "notes": ["The gradients are for atoms at rest. Vzz is the tensor's principal value of largest size. A coupling is the size of eQVzz/h, for the isotope's tabulated quadrupole moment Q (Stone, IAEA, INDC(NDS)-0833, 2021). A site's number counts its element's sites in the structure's order.", "Spin–orbit coupling is left out, which can move the gradients at and beside Cm. In our tests it moved some heavy elements' by next to nothing, and Bi's in Bi₂Se₃ by over half.", "The gradients are those of the magnetic state, whose order, uneven filling of the orbitals or slight distortion can give a site a gradient or an asymmetry that the structure's symmetry forbids. Where it makes a site's atoms differ, the largest is given. An NQR line leaves out the hyperfine field of that order, which would split it.", "The remaining notes are on the crystal's structure and ground state.", "Nearly all the compounds of Cm from which the hull is built are copies of like elements' compounds, so a missing competing phase is likelier than usual.", "The ground state's band edges weren't searched for again with spin–orbit coupling, so its gap with that may be too wide. The ground state's two gaps alone don't show whether spin–orbit coupling has inverted the bands.", "In our tests on ten oxides and oxychlorides of divalent Cu, the gap in r²SCAN with a U missed measured ones by 0.4 eV on average, and was from 1.0 too narrow to 0.4 too wide.", "With spin–orbit coupling a gap in r²SCAN+U is usually too narrow, unless the bands are inverted, so it needn't be nearer the real one than the gap without.", "r²SCAN+U can choose the wrong magnetic order, or give one to a crystal that really has none."], "caution": "The crystal's structure or ground state is in some doubt; see the notes after the results.", "values": {"sites": {"Ca": {"Vzz_1e21_V_per_m2": 0.35, "asymmetry": 0.03, "isotope": "43Ca", "quadrupole_coupling_size_MHz": 0.343, "highest_NQR_line_MHz": 0.073}, "Cu": {"Vzz_1e21_V_per_m2": -7.83, "asymmetry": 0.0, "Vzz_axis": "along c", "isotope": "63Cu", "quadrupole_coupling_size_MHz": 41.7, "highest_NQR_line_MHz": 20.8}, "Cm": {"Vzz_1e21_V_per_m2": null}, "O1": {"Vzz_1e21_V_per_m2": 0.97, "asymmetry": 0.07, "isotope": "17O", "quadrupole_coupling_size_MHz": 0.598, "highest_NQR_line_MHz": 0.179}, "O2": {"Vzz_1e21_V_per_m2": 9.77, "asymmetry": 0.24, "isotope": "17O", "quadrupole_coupling_size_MHz": 6.05, "highest_NQR_line_MHz": 1.79}, "Cl": {"Vzz_1e21_V_per_m2": 0.24, "asymmetry": 0.01, "isotope": "35Cl", "quadrupole_coupling_size_MHz": 0.472, "highest_NQR_line_MHz": 0.236}}}, "structure": {"origin_choice": 2, "cell": {"a": 3.901, "c": 13.56}, "sites": [["Ca", "2c", 0.25, 0.25, 0.338], ["Cu", "2c", 0.25, 0.25, 0.7745], ["Cm", "2c", 0.25, 0.25, 0.0911], ["O", "2a", 0.75, 0.25, 0], ["O", "4f", 0.75, 0.25, 0.2269], ["Cl", "2c", 0.25, 0.25, 0.5754]], "relaxed_in": "r²SCAN+U (U = 3 eV on Cu)", "starting_structure": "a guess, made by putting other elements into another crystal's structure, with its cell estimated from like compounds, by learned potentials and a fit to DFT's volumes"}, "ground_state": {"method": "r²SCAN+U", "program": "dft", "energy_above_hull_meV_per_atom": 10, "magnetic_order": "antiferromagnetic"}, "notes_on_the_results": {"notes": ["In 10²¹ V/m², Vzz comes out as +4.67 (asymmetry 0.01) at Cm. That isn't given as a value, since the f shell may be partly filled, and this calculation can't be relied on for which of its orbitals are filled.", "By Löwdin's projections, Cu's d orbitals hold 9.34 electrons, and dxy + dx²−y² − (dxz + dyz)/2 − dz² is −0.54, with z along the axis of Vzz. These counts move charge from anions to cations, so they compare only between sites with like neighbours, and to about 0.03 electron. A positive imbalance makes Vzz more positive, but uneven p orbitals, which aren't counted, often outweigh it.", "The remaining notes are on the crystal's structure and ground state.", "The electrons with a U may settle in several states, and this is the lowest that a search found in this cell."]}, "run_times": {"this_property": ["r²SCAN+U single point with electric field gradients (28 atoms, 100 k-points, spin-polarised): 1.8 min on 16 vCPUs (Intel Xeon).", "r²SCAN+U single point (28 atoms, 100 k-points, spin-polarised): 1.9 min on 16 vCPUs (Intel Xeon).", "Together these used 59 vCPU-minutes."]}}